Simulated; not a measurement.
{"formula": "La2Fe2B2C", "space_group": "C2/m", "property": "relaxed structure and formation energy", "method": {"name": "r²SCAN", "program": "dft", "known_error": "On magnetic metals in our tests, it missed measured formation enthalpies by 0.08 eV per atom and volumes by 2% on average. Its competing phases and elements may have used any of our builds. Put on one zero, their energies agreed within 0.13 meV per atom in nine of ten, but about one magnetic run in fifty ended in another state."}, "notes": ["A learned potential took the relaxation's first steps, and DFT finished it. No distortion of lower symmetry was looked for, except any that an order of spins or orbitals brings, so the crystal may be unstable against one.", "The hull is built from a list of measured and predicted phases of these elements, in the same method. Most of those were relaxed by a learned potential and then loosely by DFT, which in a few left the potential's cell as it was.", "In our tests the cohesive energies of 22 transition metals missed by 0.4 eV per atom on average, and a compound carries its elements' errors in proportion.", "The states at the Fermi level are averaged over about 0.1 eV.", "Our list of phases has no other structure of this formula, so none was compared.", "r²SCAN puts the magnetic metals Cr, Fe and Co too low in energy beside many of their compounds, so one that has been made can seem unstable, most of all where that element is among its competing phases. In our tests, the formation energies of CoSb, Co₂P, Zr₂Co, HfCo₂, FeGe, FeSi and Cr₃Si lay about 0.1 to 0.2 eV per atom above measured ones, but those of Pt's alloys with Cr or Fe (CrPt₃, FePt, FePt₃ and Fe₃Pt) lay about as far below.", "r²SCAN can give a metal moments that are too large, or that the real one lacks, and can choose the wrong order."], "structure": {"cell": {"a": 10.43, "b": 3.676, "c": 6.809, "beta": 124.35}, "sites": [["La", "4i", 0.4401, 0, 0.6849], ["Fe", "4i", 0.1971, 0, 0.0802], ["B", "4i", 0.2131, 0, 0.7987], ["C", "2a", 0, 0, 0]], "relaxed_in": "r²SCAN", "before_relaxation": {"source": "a calculated one from the Alexandria database", "space_group": "C2/m", "cell": {"a": 10.4, "b": 3.696, "c": 6.826, "beta": 125.37}, "sites": [["La", "4i", 0.4385, 0, 0.6836], ["Fe", "4i", 0.1973, 0, 0.0797], ["B", "4i", 0.213, 0, 0.7987], ["C", "2a", 0, 0, 0]]}}, "values": {"formation_energy_eV_per_atom": -0.233, "energy_above_hull_meV_per_atom": 106, "cohesive_energy_eV_per_atom": 5.55, "band_gap_eV": 0.0, "states_at_fermi_level_per_eV_per_atom": 0.52, "unenhanced_sommerfeld_coefficient_mJ_per_K2_per_mol_of_atoms": 1.22, "density_g_per_cm3": 6.52, "volume_Å3_per_atom": 15.39, "magnetic_order": "antiferromagnetic", "kind_of_order_is_decided_in_this_method": true, "net_moment_μB_per_formula_unit": 0.0, "dimensions_of_bonding": 3, "is_polar": false, "nearest_neighbours_Å": {"Fe–C": 1.8, "Fe–B": 2.02, "La–C": 2.62}, "neighbours": {"La": "2 C at 2.62 Å, 6 B at 2.88 to 3.33 Å, 6 Fe at 3.11 to 3.41 Å and 6 La at 3.38 to 3.76 Å", "Fe": "1 C at 1.80 Å, 3 B at 2.02 Å, 2 Fe at 2.67 Å and 6 La at 3.11 to 3.41 Å", "B": "3 Fe at 2.02 Å and 6 La at 2.88 to 3.33 Å", "C": "2 Fe at 1.80 Å (180° apart) and 4 La at 2.62 Å"}, "lowest_mixture_of_other_formulas": [{"formula": "La2BC", "space_group": "C2/m", "share_of_atoms": 0.429, "formation_energy_eV_per_atom": -0.409, "structure_is_by_analogy": true}, {"formula": "Fe", "share_of_atoms": 0.286}, {"formula": "LaB4", "space_group": "P4/mbm", "share_of_atoms": 0.179, "formation_energy_eV_per_atom": -0.623, "structure_is_from": "the Materials Project"}, {"formula": "LaBC", "space_group": "P2_12_12_1", "share_of_atoms": 0.107, "formation_energy_eV_per_atom": -0.489, "structure_is_from": "the Materials Project"}], "energy_above_that_mixture_meV_per_atom": 106}, "notes_on_the_results": {"notes": ["The formation energy is relative to double hcp La, ferromagnetic bcc Fe, α-rhombohedral B and graphite."]}, "run_times": {"relaxation_and_ground_state": ["The learned potential PET-OMat, first guess at the structure, which DFT may not use (7 atoms): 12 s on 4 vCPUs (AMD EPYC).", "r²SCAN single point, 6 runs (7 atoms): from 12 s (450 k-points, light settings) to 16 s (96 k-points, spin-polarised) on 4 vCPUs (AMD EPYC), summing to 81 s.", "r²SCAN single point, 31 runs: from 9 s (7 atoms, 882 k-points) to 46 s (14 atoms, 240 k-points, spin-polarised, light settings) on 16 vCPUs, summing to 8.8 min.", "r²SCAN relaxation, 7 runs: from 6 s (7 atoms, 360 k-points, 6 steps) to 40 s (14 atoms, 480 k-points, spin-polarised, 4 steps) on 16 vCPUs (AMD EPYC), summing to 2.7 min.", "r²SCAN single point with band energies (14 atoms, 480 k-points, bands at 315 k-points, spin-polarised): 52 s on 16 vCPUs (AMD EPYC).", "Together these used 3.4 vCPU-hours."]}}